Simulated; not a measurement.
{"formula": "Zr2VTe6", "space_group": "C2/m", "property": "magnetic moments under pressure", "method": {"name": "r²SCAN+rVV10, from cells of slightly less and more volume with the shape and atoms relaxed, at 0 K", "program": "dft", "known_error": "In our tests of r²SCAN on three strongly magnetic metals, the net moment's fall with pressure was within 12% of the measured one in two of them, but three times too small in YFe₂, and in 29 crystals whose d ln m/d ln V was 1 or more, another meta-GGA found no magnetic order in half, and typically differed by a factor of two in the rest."}, "notes": ["Its molecules, chains or layers are only weakly bound to one another, so the modulus, and any slope per GPa, is rough.", "The values leave out spin–orbit coupling.", "The remaining notes are on the crystal's structure and ground state.", "r²SCAN+rVV10 can give a metal moments that are too large, or that the real one lacks, and can choose the wrong order."], "caution": "Some of these results are doubtful; see the notes after them.", "values": {"log_moment_slope_with_log_volume": 0.14, "hydrostatic_bulk_modulus_GPa": 28.6}, "structure": {"cell": {"a": 14.915, "b": 3.944, "c": 9.45, "beta": 108.39}, "sites": [["Zr", "4i", 0.3365, 0, 0.6741], ["V", "2a", 0, 0, 0], ["Te", "4i", 0.0189, 0, 0.3019], ["Te", "4i", 0.3105, 0, 0.3541], ["Te", "4i", 0.366, 0, 0.9848]], "relaxed_in": "r²SCAN+rVV10", "starting_structure": "a calculated one from the Alexandria database"}, "ground_state": {"method": "r²SCAN+rVV10", "program": "dft", "energy_above_hull_meV_per_atom": 57, "magnetic_order": "antiferromagnetic", "kind_of_order_is_decided_in_this_method": false}, "notes_on_the_results": {"notes": ["With 2% less and more volume (steps of 0.02 in ln V), and the shape and atoms relaxed, in the same magnetic order, the pressure changes by +0.63 and −0.52 GPa, which is a bulk modulus of 28.6 GPa. Each 1% of volume changes a by 0.52%, b by 0.20% and c by 0.41%, and the angles too.", "The integral of the spin density's size, which is 0.30 μB per atom, changes by −0.30% when squeezed and by +0.27% when stretched, so d ln m/d ln V is 0.14.", "Its elastic constants didn't settle whether the structure is mechanically stable, and these results are for it with its symmetry kept.", "The remaining notes are on the crystal's structure and ground state.", "The magnetic order is undecided, since the lowest states are too close to rank with confidence."]}, "run_times": {"this_property": ["r²SCAN+rVV10 relaxation in a fixed cell, 9 runs (18 atoms, 216 k-points, spin-polarised): from 57 s to 4.0 min (both of those: 3 steps) on 16 vCPUs, summing to 19 min."]}}